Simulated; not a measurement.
{"formula": "La6SbAs2Se3", "space_group": "C2/m", "property": "plasma frequency and Fermi velocity", "method": {"name": "r²SCAN+rVV10", "program": "The DFT code and BoltzTraP2 26.3.1", "known_error": "In our tests on 28 metals, its plasma frequencies missed the measured ones by 13% in the median and were mostly too high, most of all in the magnets Fe and FeSn, at 1.7 and 2.6 times the measured."}, "notes": ["BoltzTraP2 interpolated the bands from 9182 irreducible k-points. The sums over the Fermi surface are at 300 K, without spin–orbit coupling. The plasma frequency is Drude's, unscreened. All electrons are taken to have one mean free path λ, which isn't calculated. Correlations that make electrons heavier are left out."], "values": {"plasma_frequency_eV": 3.6, "rms_fermi_velocity_1e5_m_per_s": 6.11, "resistivity_times_mean_free_path_1e-16_ohm_m2": 24.2, "lowest_plasma_frequency_eV": 3.37, "highest_plasma_frequency_eV": 3.87, "resistivity_times_mean_free_path_along_best_axis_1e-16_ohm_m2": 21.5, "resistivity_times_mean_free_path_along_worst_axis_1e-16_ohm_m2": 26.5}, "structure": {"cell": {"a": 19.06, "b": 4.381, "c": 8.756, "beta": 103.03}, "sites": [["La", "4i", 0.169, 0, 0.5785], ["La", "4i", 0.1702, 0, 0.0932], ["La", "4i", 0.4968, 0, 0.7402], ["Sb", "2a", 0, 0, 0], ["As", "4i", 0.3324, 0, 0.6655], ["Se", "2c", 0, 0, 0.5], ["Se", "4i", 0.3351, 0, 0.1669]], "relaxed_in": "r²SCAN+rVV10", "starting_structure": "a calculated one from the Alexandria database"}, "ground_state": {"method": "r²SCAN+rVV10", "program": "dft", "energy_above_hull_meV_per_atom": 13, "magnetic_order": "none"}, "notes_on_the_results": {"notes": ["The plasma frequency is 3.87 eV at 7° from a, 3.53 along b and 3.37 at 7° from the normal to the ab plane, with a root mean square of 3.60. On their own k-mesh, these sums have 0.39 states per eV and atom at the Fermi level.", "The resistivity times λ is 21.5 × 10⁻¹⁶ Ω m² at 8° from a, 25.0 along b and 26.5 at 8° from the normal to the ab plane, with a harmonic mean of 24.2."]}, "run_times": {"this_property": ["r²SCAN+rVV10 single point with band energies, 18 runs (12 atoms, 144 k-points): from 20 s (bands at 69 k-points) to 1.9 min (bands at 1,530 k-points) on 16 vCPUs (AMD EPYC), summing to 22 min.", "BoltzTraP2, band interpolation and Boltzmann transport, 4 runs (12 atoms, 5 bands): from 3 s (176 irreducible k-points) to 10 s (1,171 irreducible k-points) on 4 vCPUs (AMD EPYC), summing to 22 s.", "BoltzTraP2, band interpolation and Boltzmann transport, 2 runs (12 atoms, 5 bands): 32 s (3,554 irreducible k-points) and 4.0 min (9,182 irreducible k-points) on 32 vCPUs (AMD EPYC).", "Together these used 8.4 vCPU-hours."]}}